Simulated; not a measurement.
{"film": "amorphous In–Zn oxide (In:Zn = 1:1)", "defect": "one N in place of an O", "series": "N atoms in place of O in amorphous In–Zn oxide (In:Zn = 1:1), from site to site", "method": "Plane-wave PAW DFT in our DFT code, at the one k-point (¼, ¼, ¼) and at the film's own fixed lattice. r²SCAN found the structures, with the middle of a smooth cutoff at 330 eV in the searches and then at 540 eV. HSE06, DD-PBE0 and HISS are single points at those structures, at 510 eV. DD-PBE0 has 1/ε∞ = 0.248 of exact exchange, by the film's calculated ε∞, and HISS is a double range-separated hybrid. An even number of electrons was relaxed without spin, and then tested for a lower magnetic state in r²SCAN, but not in the hybrids. \"HSE06, relaxed\" is no single point, but has each structure converged again in HSE06. At each charge DFT relaxed starting structures about the site. Where a first round of those gave a form of the wanted sort, with an even number of electrons, a learned potential proposed more. The lowest form of that sort was taken, which needn't be the lowest in the cell. Where hops were searched, it then settled, step by step, into any lower minimum that it reaches with its charge kept, either over less than 0.2 eV or, if that minimum is no hop away, by a way no higher than its lowest hop. The film wasn't annealed about it. At −1 it's the ion N³⁻ at the chosen O's site, or within 2.5 Å of it. At 0 that N has one hole, and at +1 it's bonded to a neighbouring O, wherever the two then lie. A lone N with two holes, or one that is bonded to several O, wasn't searched. A single hole counts as trapped if two atoms have at least 0.45 of its spin in r²SCAN, by Hirshfeld's moments. r²SCAN tends to spread a hole, and to distort the film too little about it. It may find none where a hybrid would, and the hybrids' single points may bind one too weakly. That, or a missed form, would make the correlation energy U too low. A formation energy has the Fermi level at the same method's conduction edge, counts N from ½N₂ and O from ½O₂ at rest, and has Kumagai and Oba's correction for a charge's images. A level (q/q′) is the Fermi level at which those charges' lowest forms tie. Unless they say otherwise, levels are counted from the same method's conduction edge in the perfect cell, with its atoms at rest, so a positive one is in the band. The valence edge is that cell's highest filled level, and a level under it means that the holes would rather be in the band. Two charges' forms may lie at different places, and what is calculated from both then includes the energy of that move. The edges are from a 2×2×2 mesh through Γ. Electrons that spread over more than a quarter of the atoms are the band's, and give no value. Atoms' charges and spins, lengths and harmonic wavenumbers are r²SCAN's, the last with all but the defect's own atoms held. A free energy adds the ideal gases, those atoms' modes and an O₂'s spin states, less the chosen O's three modes for each O of the film that those atoms include or replace, and no other change in the film's vibrations or edges. To see whether the glass itself had relaxed, each of r²SCAN's forms was undone and relaxed, which can miss a gain. A form one hop away wasn't, and may include one. It's the end of a hop that was recorded, and others may end lower. In, Ga and Zn count as bonded to O, F or N within 2.65, 2.35 and 2.5 Å, and to Cl within 0.35 more. Two anions are bonded within 2.1 Å, or 2.3 with Cl. A metal's count of O leaves out an added O₂. Its bond to O is broken or made if it passes that length by 0.15 Å on both sides. Coordinates are in Å from the middle of the defect's anions, or from the O that has most of a lone hole, as are a form's distances to the chosen site and to other forms. The film's change leaves out any atom that is added or taken out, with its bonds.", "film's_making": "The film is modelled by 7 cubic, periodic and stoichiometric cells of 162 atoms, with no surface and no hydrogen of their own. A learned potential cooled each from a melt, at 10 K/ps from 1,900 to 700 K, at no pressure. 5 more of this film's cells were dropped for beginning to crystallise. r²SCAN relaxed the cells to zero pressure, though a cube keeps a shear stress of about 1 GPa, and aged them: it put a vacancy (neutral, and +2) or a proton at each O, or a hydride beside each metal atom, relaxed, undid that and relaxed again, and kept any form that was over 0.04 eV lower with no O–O or metal–metal bond. A wider search can still find lower ones. A sputtered or ALD film isn't made so, and its structure may differ.", "known_errors": "At 30 sites of ten such defects in three compositions, r²SCAN's search was repeated with up to twice the starts and other random shakes. Of their 55 forms, 51 kept their energy within 0.05 eV. The other four differed by 0.3 to 0.5 eV (20 to 35% of r²SCAN's mean gap), two each way, so a search can miss a lower form. In cells four times as large, relaxed again in r²SCAN at the lower cutoff and with no new search, 55 formation energies moved by 0.13 eV, and 39 levels by 0.12 (root mean squares; both about 9% of that gap). Those of charged added O, of two holes and of two trapped electrons moved by up to 0.5. At the same structures, 16 r²SCAN levels differed in VASP by 0.04 eV, and 47 formation energies by 0.08 (root mean squares; 3 and 6% of that gap). From each method's conduction edge, 27 two-electron levels of added O, and of N, F or Cl in an O's place, lay on average 0.60 eV higher in r²SCAN than in the RPA with G₀W₀'s edge, and 0.42 higher in HSE06 (20 and 14% of G₀W₀'s gap). DD-PBE0's and HISS's differed from the RPA's by 2 and 4% of it (root mean squares).", "lab_check": "No energy or level of this defect in an amorphous film was compared with a measurement, so those and their trends with composition are unchecked. In crystals, the enthalpies of making Zn₃N₂, GaN and InN from their metals' oxides and N₂, with O₂ given off, were compared with measured ones, at 298 K and with r²SCAN's harmonic modes. HSE06's were 8% too low (0.39 eV for each N; a root mean square), which misses our bar of 0.2 eV, DD-PBE0's 8%, r²SCAN's 6% and HISS's 3%. HSE06's changes between metals were off by 22% of the measured changes, within our bar of 50%. In crystalline ZnO, the (0/−1) level's depth under the conduction edge was compared with a measured optical threshold. HSE06's was 45% too shallow (0.95 eV), which misses our bar of 0.3 eV, r²SCAN's 72%, DD-PBE0's 30% and HISS's 27%, though a threshold can overstate a level's depth. There HSE06 puts most of the neutral form's hole on N, as is observed. The level's change between oxides is unchecked. HSE06's gap of amorphous InGaZnO₄ is 21% under measured ones, and DD-PBE0's and HISS's are 8 to 9% over.", "cell": {"atoms": "In36 Zn36 O90", "side_Å": 12.76, "film's_density_g/cm³": 6.32}, "site": "cell 4, site 126 (In4), an O that was chosen at random, apart from its cell's others", "that_O_in_the_perfect_film": {"its_metals_(and_how_many_O_each_has)": "In at 2.08 Å (6 O), In at 2.09 Å (6 O), In at 2.26 Å (6 O), In at 2.33 Å (6 O)", "Bader_charge_e": -1.3, "electron's_potential_energy_over_the_mean_at_O_eV": 0.43, "atoms_within_3.5_Å_of_it_xyz": "O 0.00 0.00 0.00; In -1.49 -0.26 -1.43; In 1.91 0.86 -0.16; In -0.94 1.55 1.35; In 0.61 -0.91 2.05; O 1.15 1.18 1.95; O -1.53 -0.25 2.28; O -2.57 1.40 -0.05; O 2.56 -0.93 1.17; O -0.19 -1.92 -2.31; O -0.72 1.17 -2.77; O -2.27 -2.10 -0.40; O 2.33 -0.14 -2.08; O 1.70 2.83 -0.96; O 1.21 -3.25 -0.10"}, "cell's_gap_eV": {"r²SCAN": 0.91, "HSE06": 1.94, "DD-PBE0": 2.61, "HISS": 2.85, "HSE06, relaxed": 2.01}, "calculated_static_permittivity_in_the_correction": 14.6, "charges": [{"charge": "+1", "starting_structures": "33", "it_is": "N bonded to an O", "bonds": ["O–N at 1.568 Å"], "its_anions": [{"atom": "O", "its_metals_(and_how_many_O_each_has)": "In at 2.13 Å (5 O), In at 2.20 Å (5 O), In at 2.29 Å (6 O)", "Bader_charge_e": -0.92}, {"atom": "N", "its_metals_(and_how_many_O_each_has)": "In at 2.08 Å (4 O), In at 2.19 Å (5 O), In at 2.21 Å (5 O)", "Bader_charge_e": -0.92}], "from_the_chosen_site_Å": 0.86, "film's_change": {"furthest_move": "O by 1.28 Å", "move_over_0.5_Å": "1 O", "bonds_broken": "2 In–O and 1 Zn–O", "bonds_made": "1 In–O"}, "atoms_within_3.5_Å_xyz": "O -0.33 -0.29 0.65; N 0.33 0.29 -0.65; In -0.31 1.91 0.68; In 1.46 -0.74 1.70; In -0.94 -0.14 -2.23; O 1.72 1.38 1.41; In 2.41 1.05 -0.72; O -2.08 1.88 -0.47; In -1.69 -2.11 0.97; O -1.77 -1.99 -1.22; O 0.28 -2.47 1.88; O 3.20 -0.71 0.57; O 0.38 -1.74 -2.97", "its_own_atoms'_wavenumbers_cm⁻¹": [762, 667, 474, 398, 366, 189], "highest_filled_Kohn–Sham_level,_where_it's_over_the_valence_edge_and_lies_at_the_defect,_from_the_conduction_edge_eV": {"r²SCAN": -0.4, "HSE06": -1.33, "DD-PBE0": -2.0, "HISS": -2.19}, "formation_energy_eV": {"r²SCAN": 5.79, "HSE06": 5.83, "DD-PBE0": 6.14, "HISS": 6.46}, "of_which_the_images'_correction_in_r²SCAN_eV": 0.1, "to_add_for_a_free_energy_eV": {"against": "1 bar of N₂ and 0.2 bar of O₂"}}, {"charge": "0", "starting_structures": "7, of which 1 shared their charge with a band, or had no bond to hold it", "its_anions": [{"atom": "N", "its_metals_(and_how_many_O_each_has)": "In at 2.08 Å (5 O), In at 2.09 Å (5 O), In at 2.19 Å (5 O)", "Bader_charge_e": -1.15, "spin": 0.74}], "atoms_with_at_least_0.1_of_the_hole's_spin": [{"atom": "N", "its_metals_(and_how_many_O_each_has)": "In at 2.08 Å (5 O), In at 2.09 Å (5 O), In at 2.19 Å (5 O)", "Bader_charge_e": -1.15, "spin": 0.74, "is_the_defect's_own_atom": true}], "from_the_chosen_site_Å": 0.3, "film's_change": {"furthest_move": "In by 0.19 Å"}, "atoms_within_3.5_Å_xyz": "N 0.00 0.00 0.00; In -1.48 -0.57 -1.35; In 2.00 0.62 0.03; In -0.91 1.33 1.48; O 1.21 0.94 2.18; In 0.71 -1.11 2.40; O -1.43 -0.50 2.42; O -2.61 1.22 0.15; O -0.70 0.89 -2.68; O -0.16 -2.20 -2.17; O 2.41 -0.40 -1.93; O 2.58 -1.19 1.37; O 1.76 2.61 -0.77; O -2.23 -2.38 -0.24", "formation_energy_eV": {"r²SCAN": 5.17, "HSE06": 5.19, "DD-PBE0": 5.2, "HISS": 5.25, "HSE06, relaxed": 5.17}}, {"charge": "−1", "starting_structures": "33", "it_is": "a nitride ion", "its_anions": [{"atom": "N", "its_metals_(and_how_many_O_each_has)": "In at 2.08 Å (5 O), In at 2.14 Å (4 O), In at 2.14 Å (4 O), In at 2.16 Å (5 O)", "Bader_charge_e": -1.52}], "from_the_chosen_site_Å": 0.25, "film's_change": {"furthest_move": "O by 1.73 Å", "move_over_0.5_Å": "3 O and 1 Zn", "bonds_broken": "2 In–O and 3 Zn–O", "bonds_made": "2 In–O and 3 Zn–O"}, "atoms_within_3.5_Å_xyz": "N 0.00 0.00 0.00; In 1.91 0.73 -0.43; In -1.17 1.36 1.16; In 0.40 -1.30 1.65; In -1.49 -0.46 -1.50; O -1.69 -0.46 2.15; O 2.43 -1.09 1.11; O -2.75 1.20 -0.21; O -0.81 0.91 -2.97; O 2.26 -0.42 -2.32; O -0.32 -2.15 -2.48; O -2.38 -2.31 -0.50; O 1.59 2.70 -1.21; O -0.37 3.25 0.87; O 2.50 1.81 1.50", "its_own_atoms'_wavenumbers_cm⁻¹": [656, 563, 473], "highest_filled_Kohn–Sham_level,_where_it's_over_the_valence_edge_and_lies_at_the_defect,_from_the_conduction_edge_eV": {"HSE06": -1.58, "DD-PBE0": -2.24, "HISS": -2.37, "HSE06, relaxed": -1.64}, "formation_energy_eV": {"r²SCAN": 4.75, "HSE06": 4.52, "DD-PBE0": 4.24, "HISS": 4.37, "HSE06, relaxed": 4.49}, "of_which_the_images'_correction_in_r²SCAN_eV": 0.09, "to_add_for_a_free_energy_eV": {"against": "1 bar of N₂ and 0.2 bar of O₂", "100 °C": -0.04}}], "between_the_charges'_forms_in_r²SCAN_Å": {"+1 and 0": 1.1, "+1 and −1": 0.9, "0 and −1": 0.3}, "levels_from_the_conduction_edge_eV": {"(+1/−1)": {"r²SCAN": -0.52, "HSE06": -0.65, "DD-PBE0": -0.95, "HISS": -1.04}, "(+1/0)": {"r²SCAN": -0.62, "HSE06": -0.64, "DD-PBE0": -0.95, "HISS": -1.21}, "(0/−1)": {"r²SCAN": -0.43, "HSE06": -0.67, "DD-PBE0": -0.96, "HISS": -0.88, "HSE06, relaxed": -0.68}}, "those_levels_over_the_valence_edge_eV": {"(+1/−1)": {"r²SCAN": 0.38, "HSE06": 1.28, "DD-PBE0": 1.65, "HISS": 1.8}, "(+1/0)": {"r²SCAN": 0.29, "HSE06": 1.29, "DD-PBE0": 1.66, "HISS": 1.64}, "(0/−1)": {"r²SCAN": 0.48, "HSE06": 1.27, "DD-PBE0": 1.65, "HISS": 1.97, "HSE06, relaxed": 1.33}}, "correlation_energy_U,_the_second_electron's_level_less_the_first's_eV": {"r²SCAN": 0.19, "HSE06": -0.02, "DD-PBE0": -0.01, "HISS": 0.33}, "stablest_of_these_charges_at_the_conduction_edge,_before_any_hop": {"r²SCAN": "−1", "HSE06": "−1", "DD-PBE0": "−1", "HISS": "−1"}, "those_methods_agree_on_it": true, "formation_energy_of_this_site's_bare_vacancy,_before_any_settling_elsewhere,_by_charge_eV": {"+2": {"r²SCAN": 2.25, "HSE06": 2.41, "DD-PBE0": 3.01, "HISS": 3.57}}, "energy_of_filling_it_from_½N₂,_with_electrons_at_the_conduction_edge_eV": {"from charge +2 to −1": {"r²SCAN": 2.5, "HSE06": 2.12, "DD-PBE0": 1.23, "HISS": 0.79}}, "notes": ["At charge +1, relaxing in HSE06 led to another structure, with a move of 0.6 Å, so that has no value.", "At charge −1, the film doesn't go back once the defect is undone, but in r²SCAN stays 0.46 eV over where it began."], "note_on_the_runs": "A run of rough relaxations has up to four, with the time of all and the steps of the longest.", "run_times": ["rough r²SCAN relaxations of a search, in our DFT code, 35 runs (162 atoms): 77 to 1,293 s each on 4 vCPUs (AMD EPYC, Intel Xeon).", "relaxations with a learned potential, and not DFT, 2 runs (162 atoms): 6 to 7 s each on one shared H100.", "r²SCAN relaxation and single point, in our DFT code, 4 runs (162 atoms): 268 to 689 s each on 8 vCPUs (AMD EPYC 9755).", "single points in HSE06, DD-PBE0, HISS, with the search for lower states, in our DFT code, 3 runs (162 atoms): 38 to 134 s each on one H100.", "HSE06 relaxation and single point, in our DFT code, 3 runs (162 atoms): 23 to 53 s each on one H100.", "r²SCAN force constants by finite differences, in our DFT code, 3 runs (162 atoms): 260 to 650 s each on 8 vCPUs (AMD EPYC, AMD EPYC 9755).", "the molecule N₂ in each method, with its modes, in our DFT code (2 atoms): 198 s on 8 vCPUs (Intel Xeon).", "the molecule O₂ in each method, in our DFT code (2 atoms): 44 s on one H200.", "rough r²SCAN relaxations of a search, in our DFT code (162 atoms): 11 s on one H200.", "r²SCAN relaxation and single point, in our DFT code (162 atoms): 17 s on one H200.", "single points in HSE06, DD-PBE0, HISS, with the search for lower states, in our DFT code (162 atoms): 47 s on one H200.", "HSE06 relaxation and single point, in our DFT code (162 atoms): 29 s on one H200.", "single points in r²SCAN, HSE06, DD-PBE0, HISS, with the search for lower states, in our DFT code (162 atoms): 127 s on one H200.", "single points in HSE06, with the search for lower states, in our DFT code (162 atoms): 40 s on one H200."]}